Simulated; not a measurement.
{"formula": "LiGeSbSe3", "space_group": "P3m1", "property": "relaxed structure and formation energy", "method": {"name": "r²SCAN", "program": "dft", "known_error": "On compounds other than oxides and halides in our tests, it missed measured formation enthalpies by 0.06 eV per atom and volumes by 1.6% on average. Its competing phases and elements may have used any of our builds. Put on one zero, their energies agreed within 0.13 meV per atom in nine of ten, but about one magnetic run in fifty ended in another state."}, "notes": ["A learned potential took the relaxation's first steps, and DFT finished it. No distortion of lower symmetry was looked for, except any that an order of spins or orbitals brings, so the crystal may be unstable against one.", "The values with spin–orbit coupling rest on a further run, with no atom moved. All the others leave it out.", "The hull is built from a list of measured and predicted phases of these elements, in the same method. Most of those were relaxed by a learned potential and then loosely by DFT, which in a few left the potential's cell as it was.", "A label such as Se1 counts that element's sites, in the structure's order.", "Our list of phases has no other structure of this formula, so none was compared.", "With spin–orbit coupling a gap in r²SCAN is usually too narrow, so it needn't be nearer the real one than the gap without."], "caution": "Some of these results are doubtful; see the notes after them.", "values": {"formation_energy_eV_per_atom": -0.51, "energy_above_hull_meV_per_atom": 64, "cohesive_energy_eV_per_atom": 3.11, "band_gap_eV": 0.87, "gap_is_direct": false, "least_direct_gap_eV": 0.9, "density_g_per_cm3": 5.22, "volume_Å3_per_atom": 23.24, "magnetic_order": "none", "formation_energy_with_spin_orbit_eV_per_atom": -0.505, "band_gap_with_spin_orbit_eV": 0.73, "least_direct_gap_with_spin_orbit_eV": 0.78, "dimensions_of_bonding": 3, "is_polar": true, "nearest_neighbours_Å": {"Ge–Se": 2.69, "Li–Se": 2.76, "Sb–Se": 2.85}, "neighbours": {"Li": "6 Se (3 at 2.76 and 3 at 2.90 Å) [LiSe₆ octahedron]", "Ge": "6 Se (3 at 2.69 and 3 at 3.05 Å)", "Sb": "6 Se (3 at 2.85 and 3 at 2.90 Å) [SbSe₆ octahedron]", "Se1": "3 Sb at 2.85 Å and 3 Ge at 3.05 Å", "Se2": "3 Li at 2.76 Å and 3 Sb at 2.90 Å", "Se3": "3 Ge at 2.69 Å and 3 Li at 2.90 Å"}, "shortest_distances_of_other_pairs_Å": {"Li–Ge": 3.89, "Li–Sb": 3.99}, "lowest_mixture_of_other_formulas": [{"formula": "LiGeSe2", "space_group": "P-1", "share_of_atoms": 0.424, "formation_energy_eV_per_atom": -0.742}, {"formula": "Sb2Se3", "space_group": "Pnma", "share_of_atoms": 0.303, "formation_energy_eV_per_atom": -0.287, "structure_is_from": "the Materials Project"}, {"formula": "Li4GeSe4", "space_group": "P4_2/nmc", "share_of_atoms": 0.136, "formation_energy_eV_per_atom": -1.101, "structure_is_by_analogy": true}, {"formula": "GeSbSe", "space_group": "Pnna", "share_of_atoms": 0.136, "formation_energy_eV_per_atom": -0.168, "structure_is_by_analogy": true}], "energy_above_that_mixture_meV_per_atom": 64}, "structure": {"cell": {"a": 4.007, "c": 10.026}, "sites": [["Li", "1a", 0, 0, 0], ["Ge", "1b", "1/3", "2/3", 0.3118], ["Sb", "1c", "2/3", "1/3", 0.6759], ["Se", "1a", 0, 0, 0.5093], ["Se", "1b", "1/3", "2/3", 0.8499], ["Se", "1c", "2/3", "1/3", 0.1741]], "relaxed_in": "r²SCAN", "before_relaxation": {"source": "a calculated one, made by putting other elements into a structure from the Materials Project or the Crystallography Open Database and relaxing it with the learned potential PET-OMat", "space_group": "P3m1", "cell": {"a": 4.033, "c": 10.06}, "sites": [["Li", "1a", 0, 0, 0], ["Ge", "1b", "1/3", "2/3", 0.3079], ["Sb", "1c", "2/3", "1/3", 0.6716], ["Se", "1a", 0, 0, 0.5026], ["Se", "1b", "1/3", "2/3", 0.8442], ["Se", "1c", "2/3", "1/3", 0.1675]]}}, "notes_on_the_results": {"notes": ["Through its 6 Se, Li shares edges with 6 Li, 3 Ge and 3 Sb, and corners with 3 Ge and 3 Sb. Through its 6 Se, Ge shares edges with 3 Li, 6 Ge and 3 Sb, and corners with 3 Li and 3 Sb. Through its 6 Se, Sb shares edges with 3 Li, 3 Ge and 6 Sb, and corners with 3 Li and 3 Ge.", "The formation energy is relative to bcc Li, diamond Ge, rhombohedral Sb and trigonal Se.", "No moments survive from a start with parallel spins.", "The band gap is indirect, from a point near k = (0.04, 0.01, 0) to Γ. At their nearest, the two edges' k-points lie 0.09 Å⁻¹ apart. The least direct gap lies at Γ. Here k is in the reciprocal axes of the conventional cell.", "Without spin–orbit coupling, a narrow gap in r²SCAN of a compound of Sb, Te, Hg or Tl can be too wide as well as too narrow."]}, "run_times": {"relaxation_and_ground_state": ["The learned potential PET-MAD, first guess at the structure, which DFT may not use (6 atoms): 16 s on 4 vCPUs (AMD EPYC).", "r²SCAN single point, 2 runs (6 atoms, 72 k-points): 5 s and 6 s (spin-polarised) on 4 vCPUs (AMD EPYC).", "r²SCAN relaxation, 2 runs (6 atoms): 10 s (144 k-points, 8 steps) and 18 s (243 k-points, 7 steps) on 4 vCPUs (AMD EPYC).", "r²SCAN single point with band energies, 4 runs (6 atoms, 192 k-points): from 7 s (bands at 7 k-points) to 10 s (bands at 110 k-points) on 4 vCPUs (AMD EPYC), summing to 31 s.", "r²SCAN+SOC single point with band energies (6 atoms, 72 k-points, bands at 9 k-points): 9 s on 4 vCPUs (AMD EPYC).", "r²SCAN+SOC single point with band energies (6 atoms, 72 k-points, with a search for the band edges over many further k-points): 6 s on 16 vCPUs (AMD EPYC).", "Together these used 7.9 vCPU-minutes."]}}